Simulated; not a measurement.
{"formula": "Eu2(CN2)Cl2", "space_group": "C2/m", "property": "band gap", "method": {"name": "HSE06, without phonons or spin–orbit coupling", "program": "our DFT code", "known_error": "In our tests on three rock-salt chalcogenides of divalent europium, HSE06's gap was 1 to 1.5 eV narrower than the measured one, and we have no test on its other compounds."}, "notes": ["The least direct gap is taken within one spin.", "With divalent europium this gap depends on the code: VASP's is usually about 0.3 eV narrower than our DFT code's.", "HSE06 with spin–orbit coupling isn't set up here for magnets.", "Coordinates of k are in the reciprocal axes of the conventional cell.", "The remaining notes are on the crystal's structure and ground state.", "r²SCAN can make the volume of a compound of divalent Eu 5% too small.", "r²SCAN puts europium's filled 4f states too high, so the real gap may be much wider than r²SCAN's.", "r²SCAN can choose the wrong magnetic order, or give one to a crystal that really has none."], "structure": {"cell": {"a": 9.626, "b": 4.192, "c": 7.188, "beta": 98.31}, "sites": [["Eu", "4i", 0.3185, 0, 0.23], ["C", "2a", 0, 0, 0], ["N", "4i", 0.1158, 0, 0.9466], ["Cl", "4i", 0.3714, 0, 0.6501]], "relaxed_in": "r²SCAN", "starting_structure": "a measured one from the Crystallography Open Database"}, "values": {"band_gap_eV": 3.13, "gap_type": "indirect", "valence_top_at": "zone-boundary point k = (1, 0, 0)", "conduction_bottom_at": "Γ", "least_direct_gap_eV": 3.2, "least_direct_gap_at": "zone-boundary point k = (1, 0, 0)", "band_gap_with_spin_orbit_eV": null}, "ground_state": {"method": "r²SCAN", "program": "our DFT code", "energy_above_hull_meV_per_atom": 0, "band_gap_eV": 1.14, "magnetic_order": "ferromagnetic"}, "notes_on_the_results": {"notes": ["Both edges belong to the majority spin."]}, "run_times": {"this_property": ["Our DFT code, HSE06 single point with band energies (7 atoms, 60 k-points, bands at 5 k-points, spin-polarised): 23 s on 16 vCPUs (AMD EPYC)."]}}